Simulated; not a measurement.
{"title": "A matched pair for the selective deposition of Mo: MoCl₅, with Si(nPr)(OMe)₃ as the inhibitor, on Mo(110) and on ZrO₂", "precursor": "MoCl₅ [molybdenum pentachloride]", "inhibitor": "Si(nPr)(OMe)₃ [trimethoxy(propyl)silane]", "co-reactant": "H₂ [hydrogen]", "series": ["Selective deposition: MoCl₅ [molybdenum pentachloride], after each inhibitor, on two surfaces. The first is bare Mo(110), and the second is hydroxylated monoclinic ZrO₂(-111), with 4.5 bridging OH per nm²", "Selective deposition: MoCl₅ [molybdenum pentachloride], after Si(nPr)(OMe)₃ [trimethoxy(propyl)silane], on two surfaces. The first is bare Mo(110), and the second is each member in turn"], "method": "Plane-wave PAW DFT, on periodic slabs. Learned potentials quenched any glass and proposed the poses and paths, and r²SCAN+rVV10 refined the lowest, so it gives the structures, bond lengths and charges. The other functionals' energies are single points on those structures, with hybrids only where the slab has a gap. A lower pose or path may exist, and only a few sorts of first reaction were searched. On a layer those were up to three sorts at what is left of the surface, and one attack on the inhibitor.", "known_errors": "Such calculations failed our test of whether they predict a measured selectivity. A kinetic rule, which we fixed beforehand, turned their energies into a call of growth on one surface, on the other, or with no selectivity. It was right for 22 of 50 published cases (44%), where always saying “no selectivity” is right for 25. Of the 25 selective cases it got 6 and had 3 backwards, and it called 9 of the other 25 selective. Where all the functionals agreed it was right for 19 of 38. On 24 further cases it got 11, as does that same guess. This tests the slabs, the energies and that rule together, and says nothing of any one energy's accuracy. The simpler comparisons of rates that are given here weren't tested themselves, and neither they nor the methods' agreement should be read as a forecast of whether or where a film grows. Each surface is one small, ideal patch, which is taken to stay as it is. A rate is that of the most reactive site that was found, however scarce, so a face with few such sites can seem as reactive as one with many. Steps, grain boundaries, dirt, later reactions, the precursor's decomposition in the gas and the growth of nuclei are left out, so a ratio of first steps' rates isn't a film's selectivity. This method's transition states missed our check against measurements: r²SCAN+rVV10 put 18 of 19, mostly of small molecules on silicon and metals, lower against the gas than experiments do, and was off by 0.38 eV on average (76% of their mean size, or 3.7 decades in a rate at 250 °C), and rev-vdW-DF2 by 0.30 eV (59%). A second check judged r²SCAN+rVV10's mean errors by pass marks that we fixed beforehand. Its measurements are mostly of small molecules, and its desorptions mostly of weakly bound ones, near 200 K. The 55 free-energy barriers to desorption from metals were 22% off, mostly too high, which passes, but is no better than guessing one value for all (rev-vdW-DF2 was 30% off, mostly too low, and misses). Without Au and Ag r²SCAN+rVV10's error is 32%, which would miss. The 31 on bare oxides and graphite were 18% off, which passes (rev-vdW-DF2 was 29% off, and misses). The 20 prefactors of desorption were 1.5 decades off, mostly too high, which only just passes, but is no better than guessing one value for all. The 16 free-energy barriers to a first reaction on metals were 26% off, mostly too low, which misses (rev-vdW-DF2 was 26% off, mostly too low, and misses). The 14 free-energy barriers to a layer's decomposition on metals were 51% off, mostly too high, which misses, and is no better than guessing one value for all (rev-vdW-DF2 was 50% off, and misses). The worst was four times too high, in a perfect layer that left its fragments no free site, and 3 more layers gave no value. The 10 chances that a precursor reacts at a collision were 4.2 decades off, too high in 8, which misses, and is no better than guessing one value for all (rev-vdW-DF2 was 4.0 decades off, too high in 8, and misses). About half of those references are our estimates from the dose that saturates a face, whereas the calculation is for its best site. The 12 chances that H₂ or CH₄ reacts at a collision with a metal were 1.6 decades off, too high in 12, which passes (rev-vdW-DF2 was 1.0 decades off, too high in 10, and passes). The 43 full layers' densities were 27% off, which misses. On metals the outcome was right for 42 of 43 molecules that react on heating, and 18 of 27 that leave whole, which misses. Another 5 of its slowest cases hadn't ended. No rate was checked for a precursor of Mo, Ru or Hf, on a native oxide, or for any precursor on a layer.", "definitions": "Energies are electronic ones, in eV, with no zero-point term. A binding energy, a top and a reaction energy count from the surface and the molecule apart, and are negative where they lie lower. A reaction's top is its highest saddle, or what stands in for one, and its products may lie higher still. Its barrier is that top above the whole molecule's bound state, as it's given. No barrier was searched between that state and the gas or a path's start, so the desorption barrier is taken as the binding's size. A reaction's values are those of the site where its path was followed, and its product may lie lower at another. A table of the fastest reaction's rates takes each method's own fastest at each temperature. But on a layer each reaction's way in from the gas was followed too, and gives the top where it's the harder step. A layer's loss counts from the intact layer, with any co-reactant apart. It's that of one of the better-held molecules, so a weaker one may go sooner, and the last ones later. A method that has no value for it is given r²SCAN+rVV10's in the fates. Those and the uptakes are a freshly dosed layer's, before any co-reactant. A star marks what is bound to the surface, and ·H a molecule or ligand that has taken up a hydrogen.", "rates": {"about": "Rates are by transition-state theory, from each named method's energies on r²SCAN+rVV10's structures, with a value for each temperature. The spread is the range of the methods' logarithms. rev-vdW-DF2 and optB88-vdW are close kin, so their agreement shows little. Gases are ideal, with their translation, rigid rotation, symmetry number and spin. Calculated vibrations are r²SCAN+rVV10's harmonic ones, of the whole molecule and of the surface's light atoms that it engages. A small imaginary one counts as real, and any under 50 cm⁻¹ is raised to that. Vibrations from the clean face are r²SCAN+rVV10's harmonic ones for the same sort of state without the inhibitor, so they leave out any entropy that crowding takes. Estimated vibrations come from a rule of ours, which turns a gas's rigid motions into soft vibrations and is fitted to calculated ones, so their prefactors are only typical ones. On 919 calculated states, most of them outside that fit, it misses the free energy's thermal part by 12% on average (about 13-fold in a rate at 280 °C), and by far more with bulky ligands, so it's shifted to match a like calculated state where there is one. Every site is taken to cover 0.2 nm², to match the calculated one, to ignore its neighbours and to trap each molecule that strikes it while it's empty. Desorption follows from that by detailed balance. “At once” marks a constant over kT/h, about 10¹³ s⁻¹, where this theory fails and no spread is given. A reaction's rate is how fast an unreacted site is converted for good, if that were its only reaction. A product can fall back until its by-product leaves, or until a further step uses it up, which is assumed to take a second. Only the time that a site spends unreacted is counted, so a rate can exceed that step's. A reaction with no barrier, whose product lies below the bound molecule, is taken straight from the gas, with no wait as that molecule, so its rate is an upper limit. A layer's group that leaves as a molecule counts as lost only once it's in the gas. An H atom that splits off an arriving molecule on a metal is assumed not to return. The rate includes the wait for a molecule, so it can't exceed the collisions, and methods that all reach that limit may still differ on the barrier. Tunnelling, other conformers and a weakly bound molecule's free gliding are left out, so the spread isn't the whole error. These are single steps on an ideal face, and not rates of growth.", "celsius": [250, 400, 550], "pressures_Pa": {"precursor": 10, "inhibitor": 100, "co-reactant": 100}}, "surfaces": {"Mo(110)": {"is": "bare Mo(110)", "work_function_eV": {"r²SCAN+rVV10": 4.74}}, "ZrO₂": {"is": "hydroxylated monoclinic ZrO₂(-111), with 4.5 bridging OH per nm²", "note": "Every OH bridges two Zr, whereas half of those on the like face of HfO₂ are terminal, so the two differ in their sites as well as their cation.", "slab's_band_edges_from_the_vacuum_eV": {"r²SCAN+rVV10": {"highest_filled": -6.52, "lowest_empty": -2.09}, "HSE06-D3(BJ)": {"highest_filled": -7.22, "lowest_empty": -1.67}}}}, "precursor_on_the_clean_surfaces": {"Mo(110)": {"cell": "1.12 nm², 64 atoms before the gas, 3×3 k-points and 510 eV", "doubts": ["Some of these results are doubtful; see the notes after them."], "whole_molecule": {"held_by": "4 bonds between its Mo and the face's Mo and 8 bonds between its Cl and the face's Mo", "shortest_distances_Å": {"its Mo to the face's Mo": 2.58, "its Cl to the face's Mo": 2.41}, "its_most_stretched_bond": "Mo–Cl, by 16%", "bader_charge_of_the_bound_molecule_e": -1.8, "binding_energy_eV": {"r²SCAN+rVV10": -6.78, "rev-vdW-DF2": -6.31, "optB88-vdW": -6.23, "spread": "0.55 eV (8%)"}, "vibrations": "calculated", "desorption": {"log10_prefactor_per_second_at_400_C": 17.4, "log10_rate_constant_per_second": {"r²SCAN+rVV10": [-46.6, -32.3, -23.3], "rev-vdW-DF2": [-42.0, -28.8, -20.4], "optB88-vdW": [-41.3, -28.2, -19.9], "spread": [5.3, 4.1, 3.4]}}}, "fastest_reaction_by_r²SCAN+rVV10_at_400_C": {"equation": "MoCl₅ → MoCl₄* + Cl*", "doubts": ["Some of these results are doubtful; see the notes after them."], "sort": "scission of its Mo–Cl bond", "bader_charge_of_the_gas's_atoms_at_its_end_e": -2.19, "reaction_energy_eV": {"r²SCAN+rVV10": -7.56, "rev-vdW-DF2": -6.98, "optB88-vdW": -6.85, "spread": "0.71 eV (9%)"}, "vibrations": "calculated", "notes_on_the_results": {"doubts": ["No barrier was found on the path to its product, so its rate is an upper limit."]}}, "notes_on_the_results": {"doubts": ["The search for poses also met a reacted state (MoCl₅ → MoCl₃* + Cl* + Cl*) at about -7.7 eV in r²SCAN+rVV10, below the bound molecule and every product on the surface that is given. No path to it is given, so the molecule may be held more firmly than these values and rates suggest."]}}, "ZrO₂": {"cell": "1.33 nm², 126 atoms before the gas, 1×1 k-points and 540 eV", "doubts": ["Some of these results are doubtful; see the notes after them."], "whole_molecule": {"held_by": "1 bond between its Mo and the face's O, 3 bonds between its Cl and the face's Zr and 3 hydrogen bonds between its Cl and the face's H", "shortest_distances_Å": {"its Mo to the face's O": 1.73, "its Cl to the face's Zr": 2.79, "its Cl to the face's H": 2.28}, "its_most_stretched_bond": "Mo–Cl, by 15%", "bader_charge_of_the_bound_molecule_e": -0.65, "binding_energy_eV": {"r²SCAN+rVV10": -3.32, "rev-vdW-DF2": -2.8, "optB88-vdW": -3.0, "HSE06-D3(BJ)": -3.8, "ωB97M-V": -3.63, "spread": "1.00 eV (30%)"}, "vibrations": "calculated", "desorption": {"log10_prefactor_per_second_at_400_C": 17.6, "log10_rate_constant_per_second": {"r²SCAN+rVV10": [-13.1, -6.2, -1.9], "rev-vdW-DF2": [-8.0, -2.3, 1.3], "optB88-vdW": [-10.0, -3.8, 0.1], "HSE06-D3(BJ)": [-17.7, -9.8, -4.8], "ωB97M-V": [-16.1, -8.5, -3.8], "spread": [9.7, 7.5, 6.1]}}}, "fastest_reaction_by_r²SCAN+rVV10_at_400_C": {"equation": "MoCl₅ → MoCl₄* + Cl*, with one of the face's O pulled off it and onto the Mo in the product's settled form", "doubts": ["Some of these results are doubtful; see the notes after them."], "sort": "scission of its Mo–Cl bond", "lengths_at_its_top_Å": {"Mo–Cl, parting": 3.56, "Mo–O, forming": 1.71, "Cl–Zr, forming": 2.54}, "bader_charge_of_the_gas's_atoms_at_its_end_e": -0.82, "reaction_energy_eV": {"r²SCAN+rVV10": -3.86, "rev-vdW-DF2": -3.26, "optB88-vdW": -3.47, "HSE06-D3(BJ)": -4.39, "ωB97M-V": -4.4, "spread": "1.14 eV (30%)"}, "vibrations": "calculated and estimated", "log10_prefactor_per_second_at_400_C": 13.2, "notes_on_the_results": {"doubts": ["Its top has no imaginary vibration among the atoms that were moved, so it's very flat, or needs more of the face to move.", "Its saddle is very loose, or another motion's.", "Its reaction energy is that of a lower form of the product, to which no way was calculated."]}}, "other_reactions": [{"equation": "O–H* + MoCl₅ → O–MoCl₄* + HCl", "r²SCAN+rVV10": {"reaction_energy_with_the_by_product_in_the_gas_eV": -2.68}, "notes_on_the_results": {"doubts": ["A path with a saddle 1.12 eV lower was passed over, for its poorer product or its other stages."]}}], "notes_on_the_results": {"doubts": ["The face has rearranged under the bound molecule, in that 1 of its Zr–O and 1 of its O–H bonds parted. The binding includes that, and no barrier to it was searched for.", "D3's coefficients for Mo switch near these structures, by a step of about 0.11 eV for each such atom, so HSE06-D3(BJ)'s values are less sure."]}}}, "inhibitor_on_the_clean_surfaces": {"Mo(110)": {"cell": "1.12 nm², 64 atoms before the gas, 3×3 k-points and 540 eV", "doubts": ["Some of these results are doubtful; see the notes after them."], "whole_molecule": {"held_by": "2 bonds between its Si and the face's Mo and 4 bonds between its O and the face's Mo", "shortest_distances_Å": {"its Si to the face's Mo": 2.6, "its O to the face's Mo": 2.15}, "its_most_stretched_bond": "Si–O, by 22%", "bader_charge_of_the_bound_molecule_e": -0.93, "binding_energy_eV": {"r²SCAN+rVV10": -2.03, "rev-vdW-DF2": -1.76, "optB88-vdW": -1.78, "spread": "0.27 eV (13%)"}, "vibrations": "calculated", "desorption": {"log10_prefactor_per_second_at_400_C": 21.2, "log10_rate_constant_per_second": {"r²SCAN+rVV10": [2.4, 6.6, 9.3], "rev-vdW-DF2": [5.0, 8.6, 10.9], "optB88-vdW": [4.8, 8.5, 10.8], "spread": [2.6, 2.0, 1.6]}}}, "fastest_reaction_by_r²SCAN+rVV10_at_400_C": {"equation": "Si(nPr)(OMe)₃ → SiC₅H₁₃O₂* + CH₂O* + H*, in which further bonds part too", "doubts": ["Some of these results are doubtful; see the notes after them."], "sort": "scission of one of its C–H bonds", "lengths_at_its_top_Å": {"C–H, parting": 1.49}, "bader_charge_of_the_gas's_atoms_at_its_end_e": -1.97, "reaction_energy_eV": {"r²SCAN+rVV10": -3.41, "rev-vdW-DF2": -3.03, "optB88-vdW": -2.95, "spread": "0.46 eV (13%)"}, "vibrations": "calculated and estimated", "log10_prefactor_per_second_at_400_C": 13.3, "notes_on_the_results": {"doubts": ["Bonds other than its own changed too, and the energies include that.", "Its reaction energy is that of a lower form of the product, to which no way was calculated."]}}, "other_reactions": [{"equation": "Si(nPr)(OMe)₃ → Si(nPr)(OMe)₂* + OMe*", "doubts": ["Some of these results are doubtful; see the notes after them."], "r²SCAN+rVV10": {"reaction_energy_eV": -3.01}, "notes_on_the_results": {"doubts": ["Another proposed path, which might be lower, came to nothing in DFT.", "Its reaction energy is that of a lower form of the product, to which no way was calculated."]}}], "notes_on_the_results": {"doubts": ["The bound molecule has a bond far longer than in the gas (Si–O, by 22%), so it's only loosely called whole."]}}, "ZrO₂": {"cell": "1.33 nm², 126 atoms before the gas, 1×1 k-points and 540 eV", "doubts": ["Some of these results are doubtful; see the notes after them."], "whole_molecule": {"held_by": "2 bonds between its O and the face's Zr, 2 bonds between its Si and the face's O and 1 hydrogen bond between its O and the face's H", "shortest_distances_Å": {"its O to the face's Zr": 2.2, "its Si to the face's O": 1.84, "its O to the face's H": 1.5}, "its_most_stretched_bond": "Si–O, by 11%", "bader_charge_of_the_bound_molecule_e": 0.14, "binding_energy_eV": {"rev-vdW-DF2": -1.83, "optB88-vdW": -2.02, "HSE06-D3(BJ)": -2.48, "ωB97M-V": -2.33}, "vibrations": "calculated", "desorption": {"log10_prefactor_per_second_at_400_C": 23.4, "log10_rate_constant_per_second": {"r²SCAN+rVV10": [2.8, 7.4, 10.3], "rev-vdW-DF2": [6.8, 10.5, 12.9], "optB88-vdW": [5.0, 9.1, 11.7], "HSE06-D3(BJ)": [0.5, 5.7, 8.9], "ωB97M-V": [1.9, 6.7, 9.8], "spread": [6.3, 4.8, 4.0]}}}, "fastest_reaction_by_r²SCAN+rVV10_at_400_C": {"equation": "O–H* + Si(nPr)(OMe)₃ → O–Si(nPr)(OMe)₂* + MeOH", "sort": "exchange of its OMe with the face's O–H", "lengths_at_its_top_Å": {"O–H, parting": 1.53, "Si–O, parting": 2.52, "H–O, forming": 1.01, "Si–O, forming": 1.79}, "reaction_energy_with_the_by_product_in_the_gas_eV": {"r²SCAN+rVV10": -1.12, "rev-vdW-DF2": -0.9, "optB88-vdW": -1.05, "HSE06-D3(BJ)": -1.39, "ωB97M-V": -1.19, "spread": "0.49 eV (44%)"}, "the_same_with_the_product_settled_to_a_lower_form_which_the_rates_do_not_use_eV": {"r²SCAN+rVV10": -1.74, "rev-vdW-DF2": -1.49, "optB88-vdW": -1.65, "HSE06-D3(BJ)": -2.06, "ωB97M-V": -1.89, "spread": "0.57 eV (33%)"}, "vibrations": "calculated", "log10_prefactor_per_second_at_400_C": 13.2}, "other_reactions": [{"equation": "Si(nPr)(OMe)₃ → Si(nPr)(OMe)₂* + OMe*, with one of the face's OH pulled off it and onto the Si", "r²SCAN+rVV10": {"reaction_energy_eV": -1.87}, "notes_on_the_results": {"doubts": ["At 400 °C its product mostly falls back."]}}], "notes_on_the_results": {"doubts": ["The face has rearranged under the bound molecule, in that 1 of its Zr–O bonds parted. The binding includes that, and no barrier to it was searched for."]}}}, "inhibitor_layers": {"Mo(110)": {"form": "a layer of SiC₅H₁₃O₂ and CH₂O from Si(nPr)(OMe)₃, held by Si–Mo and O–Mo bonds (Si(nPr)(OMe)₃ → SiC₅H₁₃O₂* + CH₂O* + ½ H₂)", "doubts": ["Some of these results are doubtful; see the notes after them."], "molecules_in_the_cell": 3, "molecules_per_nm2": 2.0, "height_Å": 6.0, "bonds_to_the_face_of_its_largest_fragment": {"Si–Mo": {"for_each_molecule": 1.0, "mean_Å": 2.5}, "O–Mo": {"for_each_molecule": 1.7, "mean_Å": 2.25}}, "share_of_the_face_hidden_from_above": 0.97, "widest_opening_from_above_Å": 0.8, "widest_opening_with_one_missing_Å": 4.0, "energy_of_adding_the_first_eV": {"r²SCAN+rVV10": -2.9, "rev-vdW-DF2": -2.66, "optB88-vdW": -2.62, "spread": "0.28 eV (10%)"}, "loss_by_heat": {"equation": "C₅H₁₃O₂Si* → C₃H₇* + C₂H₆O₂Si*", "doubts": ["Some of these results are doubtful; see the notes after them."], "reaction_energy_eV": {"r²SCAN+rVV10": 0.28, "rev-vdW-DF2": 0.32, "optB88-vdW": 0.47, "spread": "0.19 eV (68%)"}, "vibrations": "calculated and estimated", "log10_rate_of_crossing_its_top_per_molecule_per_second": {"r²SCAN+rVV10": [5.1, 6.9, 8.1], "rev-vdW-DF2": [5.3, 7.1, 8.2], "optB88-vdW": [4.3, 6.2, 7.5], "spread": [1.0, 0.9, 0.7]}, "notes_on_the_results": {"doubts": ["By r²SCAN+rVV10 at 400 °C its product mostly falls back, so its rate of crossing is an upper limit on its decomposing by this path.", "A stretch of its way has no located saddle, and a higher one may lie there.", "In C₅H₁₃O₂Si* → C₃H₇* + C₂H₆O₂Si* nothing was followed to the gas. Its products lie where the path ended, which may be far above their lowest places. So the molecule may decompose nearly as fast as it crosses that top.", "Its molecules also rest on the face by a fully bonded N, O or S. Scissions at that atom weren't searched, so the layer may go far sooner than this."]}}, "loss_by_H₂": {"equation": "C₅H₁₃O₂Si* + H₂ → C₅H₁₄O₂Si + H*", "doubts": ["An estimate of a top's vibrations is raised by 0.07 eV at 500 K, which is the median excess of the calculated ones in like losses.", "Some of these results are doubtful; see the notes after them."], "reaction_energy_with_the_by_product_in_the_gas_eV": {"r²SCAN+rVV10": 1.07, "rev-vdW-DF2": 1.0, "optB88-vdW": 1.25, "spread": "0.25 eV (23%)"}, "vibrations": "calculated and estimated", "log10_rate_per_molecule_per_second": {"r²SCAN+rVV10": [-6.3, -3.9, -2.4], "rev-vdW-DF2": [-6.1, -3.8, -2.3], "optB88-vdW": [-6.0, -3.7, -2.2], "spread": [0.3, 0.2, 0.2]}, "notes_on_the_results": {"doubts": ["Its top has no imaginary vibration among the atoms that were moved, so it's very flat, or needs more of the face to move.", "Its saddle is very loose, or another motion's.", "A path with a saddle 1.15 eV lower was passed over, for its poorer product or its other stages.", "The layer is crowded, in that its weakest molecule gains 1.0 eV less than a lone one in r²SCAN+rVV10. Any one molecule's loss can relieve that, so a fast loss may only thin the layer."]}}, "notes_on_the_results": {"doubts": ["A lone molecule's first product reacted further as DFT relaxed it, and the layer is of what it became. In a crowded layer that might not happen.", "The program warned of the cell with 4 molecules (density in vacuum)."]}}, "ZrO₂": {"form": "a layer of SiC₅H₁₃O₂ from Si(nPr)(OMe)₃, held by Si–O and O–Zr bonds, in place of some of the face's H (Si(nPr)(OMe)₃ + H* → SiC₅H₁₃O₂* + CH₄O)", "doubts": ["Some of these results are doubtful; see the notes after them."], "molecules_in_the_cell": 3, "molecules_per_nm2": 2.3, "height_Å": 5.3, "bonds_to_the_face": {"Si–O": {"for_each_molecule": 1.7, "mean_Å": 1.73}, "O–Zr": {"for_each_molecule": 2.0, "mean_Å": 2.33}}, "share_of_the_face_hidden_from_above": 0.91, "widest_opening_from_above_Å": 1.0, "widest_opening_with_one_missing_Å": 5.6, "face's_protons_left_in_the_cell": {"O–H": 3}, "energy_of_adding_the_first_eV": {"r²SCAN+rVV10": -1.74, "rev-vdW-DF2": -1.49, "optB88-vdW": -1.65, "HSE06-D3(BJ)": -2.06, "ωB97M-V": -1.89, "spread": "0.57 eV (33%)"}, "notes_on_the_results": {"doubts": ["Its first molecule's energy is -1.74 eV in r²SCAN+rVV10, where the separate calculation of its reactions on the clean face gave -1.12, at another site or in another pose or cell."]}}}, "precursor_on_a_full_layer": {"Mo(110)": {"note": "These take the layer as given, though r²SCAN+rVV10 doesn't show it to stay at 250 or 400 or 550 °C.", "cell": "1.54 nm², with 163 atoms in the slab and its layer, 2×2 k-points and a cutoff of 540 eV", "doubts": ["Some of these results are doubtful; see the notes after them."], "not_searched": ["No further reaction was searched, since in the learned potential the precursor reacts freely with the face itself."], "whole_molecule": {"held_by": "the charge that it has traded with the surface, with no bond or hydrogen bond, going by distances", "shortest_distances_Å": {"its Cl to an inhibitor's C": 3.07}, "height_of_its_Mo_above_the_undisturbed_layer's_highest_heavy_atom_Å": 1.0, "bader_charge_of_the_bound_molecule_e": -0.87, "binding_energy_eV": {"r²SCAN+rVV10": -2.21, "rev-vdW-DF2": -1.77, "optB88-vdW": -2.07, "spread": "0.44 eV (20%)"}, "vibrations": "estimated", "desorption": {"log10_prefactor_per_second_at_400_C": 16.8, "log10_rate_constant_per_second": {"r²SCAN+rVV10": [-3.1, 1.4, 4.2], "rev-vdW-DF2": [1.1, 4.7, 6.9], "optB88-vdW": [-1.7, 2.4, 5.0], "spread": [4.2, 3.3, 2.7]}}}, "fastest_reaction_by_r²SCAN+rVV10_at_400_C": {"equation": "MoCl₅ → MoCl₄* + Cl*", "doubts": ["Some of these results are doubtful; see the notes after them."], "sort": "scission of its Mo–Cl bond", "reaction_energy_eV": {"r²SCAN+rVV10": -4.13, "rev-vdW-DF2": -3.59, "optB88-vdW": -3.53, "spread": "0.60 eV (15%)"}, "vibrations": "from the clean face and estimated", "notes_on_the_results": {"doubts": ["No barrier was found on the path to its product, so its rate is an upper limit.", "That nothing hinders its way from the gas is the learned potential's finding alone.", "The search moved inhibitors by up to 2.9 Å across the face, and the energies include that. No barrier to those moves was calculated, so the layer may block more than this shows."]}}, "notes_on_the_results": {"doubts": ["The bound precursor is partly or wholly an ion, with no bond to the face or the layer. Such ions repel, so this binding holds only for about one to a cell, and doesn't show that they would fill the sites. No hybrid checked that transfer of charge, which semilocal functionals tend to overstate."]}}, "ZrO₂": {"cell": "1.33 nm², with 186 atoms in the slab and its layer, 1×1 k-points and a cutoff of 540 eV", "doubts": ["Some of these results are doubtful; see the notes after them."], "not_searched": ["The products of an attack at the O that anchors the inhibitor, with a ligand going to the face's Zr didn't keep their bonds as DFT relaxed them."], "whole_molecule": {"held_by": "no bond or hydrogen bond, going by distances", "shortest_distances_Å": {"its Cl to an inhibitor's H": 2.73}, "height_of_its_Mo_above_the_undisturbed_layer's_highest_heavy_atom_Å": 1.6, "bader_charge_of_the_bound_molecule_e": -0.05, "binding_energy_eV": {"r²SCAN+rVV10": -0.48, "rev-vdW-DF2": -0.4, "optB88-vdW": -0.56, "HSE06-D3(BJ)": -0.66, "spread": "0.26 eV (54%)"}, "vibrations": "estimated", "desorption": {"log10_rate_constant_per_second": {"r²SCAN+rVV10": ["at once", "at once", "at once"], "rev-vdW-DF2": ["at once", "at once", "at once"], "optB88-vdW": [12.5, "at once", "at once"], "HSE06-D3(BJ)": [11.6, 12.7, "at once"]}}}, "other_reactions": [{"doubts": ["Its way in between the inhibitors wasn't followed all the way from the gas, and may have a higher point.", "Some of these results are doubtful; see the notes after them."], "r²SCAN+rVV10": {"reaction_energy_with_the_by_product_in_the_gas_eV": -0.03}, "notes_on_the_results": {"doubts": ["Its top is a constrained structure, and no saddle.", "Its top is a structure with its bonds held at the far end of the learned potential's path, which was still rising there.", "Its product is a neutral MoOCl₃ with no bond to the face or the layer, which could desorb. That wasn't calculated, so its rate isn't that of anything's staying, and leaves out any escape before that product falls back.", "The search drew one of the face's own O atoms 3.2 Å up in the products, and the energies include that. No barrier to that was calculated.", "Other bonds changed too, or an inhibitor was pushed up, and the energies include that."]}}], "notes_on_the_results": {"doubts": ["Other bonds changed too, or an inhibitor was pushed up, and the energies include that.", "D3's coefficients for Mo switch near these structures, by a step of about 0.08 eV for each such atom, so HSE06-D3(BJ)'s values are less sure."]}}}, "precursor_on_a_layer_with_one_molecule_missing": {"Mo(110)": {"note": "These take the layer as given, though r²SCAN+rVV10 doesn't show it to stay at 250 or 400 or 550 °C.", "cell": "1.54 nm², with 138 atoms in the slab and its layer, 2×2 k-points and a cutoff of 540 eV", "doubts": ["Some of these results are doubtful; see the notes after them."], "not_searched": ["No further reaction was searched, since in the learned potential the precursor reacts freely with the face itself."], "whole_molecule": {"held_by": "bonding of its Mo to the face's Mo and bonding of its Cl to the face's Mo", "shortest_distances_Å": {"its Mo to the face's Mo": 2.53}, "height_of_its_Mo_above_the_undisturbed_layer's_highest_heavy_atom_Å": -3.2, "bader_charge_of_the_bound_molecule_e": -2.09, "binding_energy_eV": {"r²SCAN+rVV10": -7.05, "rev-vdW-DF2": -6.55, "optB88-vdW": -6.53, "spread": "0.52 eV (7%)"}, "vibrations": "estimated", "desorption": {"log10_prefactor_per_second_at_400_C": 18.1, "log10_rate_constant_per_second": {"r²SCAN+rVV10": [-48.5, -33.7, -24.3], "rev-vdW-DF2": [-43.8, -30.0, -21.2], "optB88-vdW": [-43.6, -29.8, -21.1], "spread": [4.9, 3.9, 3.2]}}}, "fastest_reaction_by_r²SCAN+rVV10_at_400_C": {"equation": "MoCl₅ → its products* (Mo–Cl parted)", "doubts": ["Some of these results are doubtful; see the notes after them."], "sort": "the reaction of a pose as DFT relaxed it", "vibrations": "estimated", "notes_on_the_results": {"doubts": ["No barrier was found on the path to its product, so its rate is an upper limit.", "That nothing hinders its way from the gas is the learned potential's finding alone."]}}, "other_reactions": [{"equation": "MoCl₅ → MoCl₄* + Cl*", "notes_on_the_results": {"doubts": ["At 400 °C its product mostly falls back."]}}], "notes_on_the_results": {"doubts": ["The search took the layer to a lower form. Relaxed alone in r²SCAN+rVV10, it lies 0.23 eV lower for the bound precursor, and that energy counts from it. No barrier to the layer's change was calculated."]}}, "ZrO₂": {"cell": "1.33 nm², with 166 atoms in the slab and its layer, 1×1 k-points and a cutoff of 540 eV", "whole_molecule": {"held_by": "bonding of its Mo to the face's O, bonding of its Cl to the face's Zr and hydrogen bonding of its Cl to the face's H", "shortest_distances_Å": {"its Cl to the face's Zr": 2.82, "its Mo to the face's O": 2.18}, "height_of_its_Mo_above_the_undisturbed_layer's_highest_heavy_atom_Å": -2.7, "bader_charge_of_the_bound_molecule_e": -0.16, "binding_energy_eV": {"r²SCAN+rVV10": -1.62, "rev-vdW-DF2": -1.27, "optB88-vdW": -1.6, "HSE06-D3(BJ)": -1.89, "spread": "0.62 eV (38%)"}, "vibrations": "estimated", "desorption": {"log10_prefactor_per_second_at_400_C": 17.6, "log10_rate_constant_per_second": {"r²SCAN+rVV10": [3.3, 6.5, 8.5], "rev-vdW-DF2": [6.6, 9.1, 10.6], "optB88-vdW": [3.5, 6.7, 8.6], "HSE06-D3(BJ)": [0.7, 4.5, 6.8], "spread": [5.9, 4.6, 3.8]}}}, "fastest_reaction_by_r²SCAN+rVV10_at_400_C": {"equation": "O–H* + MoCl₅ → O–MoCl₄* + HCl", "doubts": ["Some of these results are doubtful; see the notes after them."], "sort": "exchange of its Cl with the face's O–H", "lengths_at_its_top_Å": {"O–H, parting": 1.09, "H–Cl, forming": 1.71, "Mo–O, forming": 1.72}, "reaction_energy_with_the_by_product_in_the_gas_eV": {"r²SCAN+rVV10": -2.65, "rev-vdW-DF2": -2.3, "optB88-vdW": -2.57, "HSE06-D3(BJ)": -3.02, "spread": "0.72 eV (27%)"}, "vibrations": "estimated", "notes_on_the_results": {"doubts": ["Other bonds changed too, or an inhibitor was pushed up, and the energies include that."]}}, "other_reactions": [{"equation": "MoCl₅ → MoCl₄* + Cl*", "doubts": ["Some of these results are doubtful; see the notes after them."], "notes_on_the_results": {"doubts": ["Its top is a constrained structure, and no saddle.", "No top was located before its product, and none is given. A constrained structure beyond that product stands in for one in its rates, which would be about the same without it.", "Other bonds changed too, or an inhibitor was pushed up, and the energies include that."]}}, {"equation": "O–[C₅H₁₃O₂Si]* + MoCl₅ → O–MoCl₄* + [C₅H₁₃O₂Si]Cl*, where the inhibitor's group is in square brackets", "doubts": ["Some of these results are doubtful; see the notes after them."], "notes_on_the_results": {"doubts": ["Its saddle wasn't followed down to the reactants and the products.", "Other bonds changed too, or an inhibitor was pushed up, and the energies include that."]}}]}}, "comparison": {"about": "These are calculated steps on ideal slabs, and no forecast of whether or where a film grows, even where the methods agree. A rule that we built on such steps called 22 of 50 published cases of selective deposition rightly (44%), where always saying “no selectivity” gets 25. What follows comes from the same states as the rates above. The precursor's uptake is how often an empty site gains it for at least a second. Where the bound molecule stays that long, every collision is assumed to count, less any that a calculated saddle before that state turns back. Otherwise it's the collisions times the chance of its likeliest reaction that leaves its central atom there. It has a range where a product can fall back or carry that atom off, or where the whole molecule, if it ignored its neighbours, would fill most sites but leaves within a second, as the further step that uses that state up takes a second or no time. Where r²SCAN+rVV10 has a by-product leave within that second, its calculated exit is the further step, and gives no range. By our own criterion the inhibitor stays where a lone molecule takes the layer's form within 100 s at 100 Pa, and then can't return to the gas within a second. A form that loses an H to a metal, or an acidic one to a bare metallic nitride's N or a metal's adsorbed O (whose hop to the metal is assumed), stays instead unless it's over 0.2 eV uphill in free energy, with that H adsorbed or gone as H₂ at 0.1 Pa, and always where we lack the H's energy. The layer is then taken to be complete, unless heat removes one of its molecules, or takes one over the top of a scission on a metal (other than a β hydrogen's), within a second, which may only thin it, and the precursor then has no rate. Nor has it where a form that wouldn't last crosses such a top, or loses one of two fragments other than H, sooner than it returns to the gas. Otherwise, where no form stays the surface is taken to be clean, though a few molecules may still break there, and where only another form does, whose layer wasn't calculated, the precursor has no rate. A layer is full by our own cut-off on what a further molecule gains, and a missing molecule's site is as it was before the inhibitor came. Further bonds, cross-links and reactions of a molecule's leftover ligands are left out, and only a few sorts of loss were searched. A form that has given off a by-product is assumed not to return, though on a hydroxylated oxide it might, by taking a neighbouring OH's proton.", "the_inhibitor's_fate": {"Mo(110)": {"note": "These leave out a possible way of decomposing, which wasn't searched.", "r²SCAN+rVV10": ["thins or decomposes", "thins or decomposes", "thins or decomposes"], "rev-vdW-DF2": ["thins or decomposes", "thins or decomposes", "thins or decomposes"], "optB88-vdW": ["thins or decomposes", "thins or decomposes", "thins or decomposes"]}, "ZrO₂": {"note": "These leave out its decomposition, which has no calculated rate.", "r²SCAN+rVV10": ["stays unless it decomposes", "stays unless it decomposes", "stays unless it decomposes"], "rev-vdW-DF2": ["stays unless it decomposes", "stays unless it decomposes", "stays unless it decomposes"], "optB88-vdW": ["stays unless it decomposes", "stays unless it decomposes", "stays unless it decomposes"], "HSE06-D3(BJ)": ["stays unless it decomposes", "stays unless it decomposes", "stays unless it decomposes"], "ωB97M-V": ["stays unless it decomposes", "stays unless it decomposes", "stays unless it decomposes"]}}, "log10_of_the_precursor's_uptake_on_Mo(110)_over_that_on_ZrO₂": {"without the inhibitor": {"r²SCAN+rVV10": [0.0, 0.0, 0.0], "rev-vdW-DF2": [0.0, 0.0, 0.0], "optB88-vdW": [0.0, 0.0, 0.0], "spread": [0.0, 0.0, 0.0]}}, "at_400_C": {"the inhibitor": "By r²SCAN+rVV10, on Mo(110) the inhibitor thins or decomposes, and on ZrO₂ it stays unless it decomposes. On Mo(110) heat breaks up a better-held molecule of the layer in very roughly 10^-7 s (C₅H₁₃O₂Si* → C₃H₇* + C₂H₆O₂Si*, +0.3 eV), though its fragments may rejoin. What that leaves can differ from the calculated gap. On Mo(110) the layer is of what a lone molecule went on to become (Si(nPr)(OMe)₃ → SiC₅H₁₃O₂* + CH₂O* + ½ H₂) after scission of one of its C–H bonds, which might not happen in a crowd. On ZrO₂ no path was found for a loss by heat (C₅H₁₃O₂Si* + H* → C₃H₈ + C₂H₆O₂Si*), but its energy is only +0.7 eV, so heat may thin the layer. On ZrO₂ each of its molecules keeps a reactive group on its Si, whose further reactions are left out. On ZrO₂ no rate is given for the layer's loss by heat or H₂.", "without the inhibitor": "By r²SCAN+rVV10, on Mo(110) the precursor binds by 6.8 eV and stays, and is assumed to be taken up at every collision, which is an upper limit, as any barrier on its way in is left out. On ZrO₂ the precursor binds by 3.3 eV and stays, and is assumed to be taken up at every collision, which is an upper limit, as any barrier on its way in is left out. On ZrO₂ the face has to rearrange to reach its bound state. Its calculated uptake is within tenfold on the two by all 3 methods. It's over 1 s⁻¹ on both by all 3 methods."}}, "run_times": {"about": "Measured hours of all the calculations that this pair draws on, most of which other records share. A card is a GPU.", "programs": ["dft", "dft", "PET-MAD-S 1.6.0", "simple-dftd3 1.7"], "r²SCAN+rVV10": {"core_hours": 2174.29, "card_hours": 0.33}, "rev-vdW-DF2": {"core_hours": 191.08}, "optB88-vdW": {"core_hours": 170.1}, "HSE06-D3(BJ)": {"core_hours": 77.26, "card_hours": 0.15}, "ωB97M-V": {"core_hours": 86.63, "card_hours": 0.32}, "searches, and other runs": {"core_hours": 691.23, "card_hours": 0.35}}}